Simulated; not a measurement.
{"formula": "K2ThF6", "space_group": "P-62m", "property": "piezoelectric response", "method": {"name": "r²SCAN, from the Berry phases and stresses of strained cells, the Born charges and the vibrations at Γ, at 0 K", "program": "dft", "known_error": "In our tests of r²SCAN on three crystals like wurtzite, d₃₃ was 2 to 20% from the measured one, and a soft crystal's coefficients, or those whose electrons' and atoms' parts largely cancel, can be much further off."}, "notes": ["The coefficients are the independent ones of one domain, in Voigt's notation, with x along a and y in the plane of a and b. e is for a held strain, and d for a free crystal. Both change sign in the inverted crystal.", "The values leave out spin–orbit coupling.", "The remaining notes are on the crystal's structure and ground state.", "The gap of a halide in r²SCAN is typically 25 to 35% too narrow, by our tests."], "caution": "The crystal's structure or ground state is in some doubt; see the notes after the results.", "values": {"largest_longitudinal_e_C_per_m2": 0.25, "largest_longitudinal_d_pC_per_N": 7.0, "largest_shear_d_pC_per_N": 14.1, "size_of_hydrostatic_d_pC_per_N": 0.0, "largest_longitudinal_g_mV_m_per_N": 127, "largest_thickness_coupling_k2_percent": 1.6, "largest_shear_thickness_coupling_k2_percent": 6.4, "largest_clamped_film_e31f_C_per_m2": 0.38, "largest_harvesting_figure_GPa": 2.8, "e_C_per_m2": {"e11": 0.25}, "d_pC_per_N": {"d11": 7.0}, "elastic_constants_GPa": {"C11": 73.6, "C12": 37.8, "C13": 24.9, "C33": 136, "C44": 17.6}}, "structure": {"cell": {"a": 6.56, "c": 3.819}, "sites": [["K", "2c", "1/3", "2/3", 0], ["Th", "1b", 0, 0, 0.5], ["F", "3f", 0.2298, 0, 0], ["F", "3g", 0.6506, 0, 0.5]], "relaxed_in": "r²SCAN", "starting_structure": "a calculated one from the Materials Project"}, "ground_state": {"method": "r²SCAN", "program": "dft", "energy_above_hull_meV_per_atom": 0, "magnetic_order": "none"}, "notes_on_the_results": {"notes": ["The longitudinal e is largest in size along a, at +0.25 C/m². Of that, +0.14 comes from the electrons with the atoms held, and +0.11 from the atoms' shifts, to which the vibration at 161 cm⁻¹ (83% K and 13% Th, by kinetic energy) gives +0.22.", "A plate's most nearly longitudinal thickness vibration has a coupling k² of up to 1.6%, with the plate's normal along a. Along it, the static permittivity with the cell held is 5.8, and the stiffness against stretching is 74 GPa. A shear thickness vibration's k² is up to 6.4%, with the normal along the lattice's [1 −1 0]. Its motion is along (x, y, z) = (0.50, 0.87, 0.00), with an e of 0.25 C/m² in size and a stiffness at zero field of 17.9 GPa. The static permittivity along that normal is 5.8.", "In a film that its substrate holds in the plane, the transverse coefficient e₃₁,f, which is the charge on its faces for a stretch in the plane, is up to 0.38 C/m² in size, with the film's normal along a. With that normal, e₃₁,f is −0.38 C/m² for a stretch along (x, y, z) = (0.00, 1.00, 0.00), against −0.09 for one across that. Of the −0.38, −0.22 comes from the electrons with the atoms held, and −0.16 from the atoms' shifts, to which the vibration at 161 cm⁻¹ (83% K and 13% Th, by kinetic energy) gives −0.34. The harvesting figure e₃₁,f²/ε is up to 2.8 GPa, with the normal along a, where the film's relative permittivity is 5.9.", "In size, the largest longitudinal d is 7.0 pC/N, along a. The largest voltage coefficient g of a plate with electrodes on its faces, which is d over the free crystal's permittivity, both along its normal, is 127 mV m/N, along a. The largest shear coefficient of any cut is 14.1 pC/N in size, with the field along the lattice's [1 −1 0], and the shear in a plane that contains the field. The crystal isn't polar, so an equal pressure on all sides gives no polarisation.", "The remaining notes are on the crystal's structure and ground state.", "Learned potentials relaxed some other structures of this formula and put them higher, and DFT didn't calculate them, so one may still be lower."]}, "run_times": {"this_property": ["r²SCAN DFPT Γ-point phonons, permittivity and Born charges with their ground state (9 atoms, 96 k-points, further k-points of its own for the field's response): 13 s on 16 vCPUs (AMD EPYC).", "r²SCAN single point with Berry-phase polarisation, 5 runs (9 atoms, 112 k-points): 8 to 21 s each on 4 vCPUs, summing to 64 s.", "Together these used 7.7 vCPU-minutes."]}}